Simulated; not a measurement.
{"formula": "Sr2Co2O5", "space_group": "Cc", "property": "surface energy and band edges", "of": {"face": "(1 1 0)", "terminations": ["half a plane of Co, with SrO at 0.54 Å, O at 1.27 Å and O at 1.46 Å beneath it as cut", "half a plane of Co, with SrO at 0.51 Å, O at 1.26 Å and O at 1.40 Å beneath it as cut"]}, "method": {"name": "r²SCAN on a slab", "program": "dft", "known_error": "We haven't tested such a face's values against measurement."}, "notes": ["The slab was started in the crystal's magnetic order, and no other was tried at the face.", "The moments are sizes, for each element's outermost atoms, however deep those lie. Each is within a sphere whose radius is about 0.4 of its atom's shortest bond, so a change in that bond at the face changes the value by that alone.", "The cut leaves half of one plane on each side, and a face that ends in a whole plane can have very different values.", "The cut breaks 17.6 Sr–O (2.52 to 2.68 Å) and 6.6 Co–O (1.84 to 2.39 Å) bonds per nm², for the two new faces together.", "The slab's two sides differ, so its energy and stress are their means, and any pair of numbers is in the order of the terminations.", "The slab's atoms weren't shaken in DFT, so any distortion that orders the orbitals at the face may have been missed. In our tests with a U on six faces whose ions have a choice of orbitals, shaking lowered two surface energies, by 12 and 23%.", "The slab is bare and stoichiometric. A learned potential (PET-OMat) chose its cut and starting positions, from which r²SCAN relaxed it, with its middle held. A reconstruction may have been missed.", "The remaining notes are on the crystal's structure and ground state.", "A real form can lie above another if it is made at high pressure or temperature. DFT can also misrank two forms, as r²SCAN puts rutile above anatase, and hcp Co above bcc.", "r²SCAN can choose the wrong magnetic order, or give one to a crystal that really has none."], "caution": "Some of these results are doubtful; see the notes after them.", "structure": {"cell": {"a": 16.632, "b": 5.581, "c": 5.452, "beta": 108.83}, "sites": [["Sr", "4a", 0, 0.2387, 0], ["Sr", "4a", 0.2233, 0.259, 0.2214], ["Co", "4a", 0.1176, 0.2525, 0.6209], ["Co", "4a", 0.3606, 0.1919, 0.8297], ["O", "4a", 0.1053, 0.482, 0.369], ["O", "4a", 0.1184, 0.0133, 0.8527], ["O", "4a", 0.2507, 0.2918, 0.7627], ["O", "4a", 0.3604, 0.111, 0.491], ["O", "4a", 0.4668, 0.298, 0.9841]], "relaxed_in": "r²SCAN", "starting_structure": "a measured one from the Crystallography Open Database", "slab": {"atoms": 108, "thickness_A": 15.8, "surface_cell": {"a": 8.77, "b": 10.9, "gamma": 107.8}}}, "values": {"mean_surface_energy_J_per_m2": 0.91, "ionisation_energy_eV": null, "electron_affinity_eV": null, "mean_tensile_surface_stress_averaged_over_directions_N_per_m": 0.0, "outer_atoms_move_out_from_slab_middle_A": [{"Co": -0.53}, {"Co": -0.51}], "moment_within_spheres_of_topmost_atoms_μB": [{"Co": 2.5}, {"Co": 2.45}], "their_moment_within_spheres_in_the_crystal_μB": [{"Co": 2.69}, {"Co": 2.69}]}, "ground_state": {"method": "r²SCAN", "program": "dft", "energy_above_hull_meV_per_atom": 33, "magnetic_order": "antiferromagnetic"}, "notes_on_the_results": {"notes": ["Once relaxed, the slab seems to have an electric field inside, which tilts its levels from one face to the other. So its levels are unreliable, and aren't given as values.", "Relaxing forms new Co–O bonds of 1.78 Å in place of severed ones.", "In r²SCAN+U (U = 2.3 eV on Co) the crystal is a metal. Here it's relaxed and cut without the U, which our slabs keep only for closed shells, or for magnets with a clear gap. The slab's d or f electrons may still have settled in other orbitals than the crystal's, which isn't checked directly.", "The remaining notes are on the crystal's structure and ground state.", "The crystal's relaxation began in space group Ima2 with 18 atoms in the primitive cell, and didn't keep that symmetry.", "Another structure of this formula, one from the Materials Project in space group Cc too but with its atoms arranged differently, lies 7 meV per atom below the crystal.", "Without a U, the gap in r²SCAN of a compound with moments on an open d shell can be several times too narrow."]}, "run_times": {"this_property": ["The learned potential PET-OMat, first guess at the structure, which DFT may not use (18 atoms): 9 s on 4 vCPUs (Intel Xeon).", "The learned potential PET-OMat, screening and relaxations of candidate slabs, 3 runs (at most 96 atoms): from 2.0 min (1 face) to 6.0 min (14 faces) on 16 vCPUs (AMD EPYC), summing to 11 min.", "r²SCAN relaxation in a fixed cell, 10 runs (spin-polarised, cell with vacuum): from 2.4 min (36 atoms, 20 k-points, 7 steps) to 20 min (54 atoms, 49 k-points, 14 steps) on 16 vCPUs (AMD EPYC), summing to 69 min.", "r²SCAN single point, 24 runs (spin-polarised): from 41 s (18 atoms, 156 k-points) to 17 min (54 atoms, 70 k-points, cell with vacuum) on 16 vCPUs, summing to 2.3 h.", "r²SCAN single point (108 atoms, 35 k-points, spin-polarised, cell with vacuum): 22 min on 32 vCPUs (AMD EPYC).", "r²SCAN single point with band energies, 3 runs (spin-polarised): from 24 s (18 atoms, 72 k-points, bands at 1 k-point) to 12 min (108 atoms, 12 k-points, bands at 17 k-points, cell with vacuum) on 16 vCPUs (AMD EPYC), summing to 23 min.", "r²SCAN single point with band energies (18 atoms, 32 k-points, bands at 1 k-point, spin-polarised): 39 s on 4 vCPUs (AMD EPYC).", "HSE06 single point with band energies (18 atoms, 32 k-points, bands at 4 k-points, spin-polarised): 2.5 min on 16 vCPUs (AMD EPYC).", "HSE06 single point, with its SCF unconverged, 3 runs (72 atoms, spin-polarised, cell with vacuum): from 15 min to 28 min (both of those: 4 k-points) on 32 vCPUs (AMD EPYC), summing to 60 min.", "HSE06 single point, with its SCF unconverged, 2 runs (36 atoms, spin-polarised, cell with vacuum): 5.3 min (12 k-points) and 6.3 min (16 k-points) on 16 vCPUs (AMD EPYC).", "HSE06 single point (72 atoms, 6 k-points, spin-polarised, cell with vacuum): 2.6 h on 32 vCPUs (AMD EPYC).", "HSE06 single point, 2 runs (36 atoms, spin-polarised, cell with vacuum): 4.3 h (16 k-points) and 4.5 h (12 k-points) on 16 vCPUs (AMD EPYC).", "Together these used 334 vCPU-hours.", "These runs were for 4 cuts of its faces together."]}}